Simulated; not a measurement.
{"material": "amorphous SiO₂/largely crystalline HfO₂ with an oxide layer of 50% Mo and 50% Pr", "family": "dipole layers between amorphous silica and largely crystalline hafnia", "design": {"dopant": "Pr", "codopant": "Mo", "share": 50}, "added_cations_1e14_per_cm2": {"Mo": 3.63, "Pr": 3.63}, "method": "Learned potentials made this structure. NEP89 quenched the two films, and PET-MAD relaxed them, and then, with every mass set to 25 u, melted the middle of the stack at 5000 K, held it at 3200 K for 4.5 ps, cooled it to 1400 K in 9 ps and then to 100 K, and relaxed it. r²SCAN in our DFT code at 500 eV (PAW, Γ point, dipole correction) then relaxed it for up to 12 steps, towards 0.12 eV/Å. Atoms tagged 0 stayed where the potentials put them, and those tagged 2 moved as one body. The undoped stacks' and crystalline oxides' values were calculated beforehand in our DFT code, with the same PAW files. A threshold shift is the vacuum step of a blank, which is the same stack with a layer of HfO₂, less this stack's. The learned potential is poor for open 4f shells, so it melted La in place of Pr, and only the DFT relaxation tells the two apart. There Pr is trivalent, with its 4f electrons held in the core, so their levels are left out of the gap.", "check_against_measurements": "This method missed its check: for six elements, differences between mean shifts were 0.32 V off, where 0.25 was allowed and predicting no change gives 0.44. That supports a large change's direction, and not its size. The other quantities are unchecked. No measured shift was compared for Mo. No measured shift was compared for Pr.", "limits": "There is no silicon channel, gate metal or fixed charge, and the layer was put at the interface by hand. The potentials have no explicit long-range electrostatics. PET-MAD's energies favour large dipoles more than r²SCAN's do, so it probably exaggerates differences between layers. The slab's free faces can set its gap. The melt's height is fixed by an assumed volume for each oxide, which the added thickness mostly repeats.", "note": "This is one small glass. Its step scatters from glass to glass by 0.6 to 1.2 V, depending on the layer, so only the mean of many is a prediction. A state's shares are as our DFT code divides it among the atoms, and another division would give other shares.", "caution": "Some of these results are doubtful; see the notes after them.", "zero_of_the_shifts": "The blank only adds HfO₂ to HfO₂, which should shift nothing, yet its vacuum step lies 0.26 ± 0.05 V from that of the stack with no layer, for an unknown cause. So the zero of these shifts is unsure by about that much, and those from the blank were mostly more negative than the measured ones.", "threshold_shift_of_all_cells_V": {"mean": -0.447, "standard_error": 0.077, "cells": 127, "mean_from_the_stack_with_no_layer": -0.185}, "r2SCAN": {"vacuum_step_hafnia_less_silica_eV": -0.366, "slab_gap_eV": 2.771, "highest_filled_state_shares": {"Si": 0.0, "O": 0.96, "Hf": 0.04, "Mo": 0.0, "Pr": 0.0}, "lowest_empty_state_shares": {"Si": 0.0, "O": 0.41, "Hf": 0.01, "Mo": 0.56, "Pr": 0.02}, "threshold_shift_V": -1.655, "largest_force_left_eV_per_angstrom": 1.097, "dopants": {"Mo": {"effective_coordination_number": 3.8, "oxygen_bond_angstrom": 1.783, "share_of_its_oxygens_on_Si": 0.07, "share_of_its_oxygens_on_Hf": 0.27}, "Pr": {"effective_coordination_number": 6.77, "oxygen_bond_angstrom": 2.497, "share_of_its_oxygens_on_Si": 0.23, "share_of_its_oxygens_on_Hf": 0.54}}, "Si_O_Si_bridges": 42, "oxygens_on_one_Si": 10, "O_O_bonds": 0}, "structure_from_the_learned_potentials": {"cell_angstrom": [10.5, 10.5, 30.0], "elements": "Si O O Si O O Si O O O O O O O O O O O Si Si O Si O O O O Si Si O O Si O O Si Si O Si O Si Si O O O O Si Si O O O O O O O Si Si O O O Si Si Si O O Si O O O Si O O O Si O Hf Hf O Hf O O O Hf O O Hf O O O O O O Hf Hf Hf O O O O Hf O Hf Hf O O Hf Hf O O Hf O Hf Hf O Hf O Hf O Hf O O O O O Hf O O Hf O O O Hf O O O O O O O O O O O Hf O Hf Mo O Pr O O O Mo O Pr O O O O Pr O O Mo O O Pr O O Mo O O O", "tags": "11011001011100100110111101100100010001010000011110010010001101101000101011122212211221222112121122221112122112222112111122112212112121122122111211111111111111111111111111", "positions_angstrom": [[5.333, 9.601, 10.769], [3.793, 6.59, 9.725], [6.627, 9.704, 5.302], [9.566, 1.215, 10.697], [7.697, 4.276, 12.88], [6.718, 4.893, 7.496], [4.509, 2.993, 8.209], [5.895, 2.916, 9.051], [7.6, 8.615, 7.593], [0.187, 0.679, 11.757], [5.617, 5.59, 11.514], [5.564, 0.287, 11.814], [5.556, 5.339, 5.158], [1.045, 4.351, 5.819], [4.066, 9.882, 9.808], [8.348, 3.036, 8.159], [1.243, 9.675, 5.433], [7.553, 4.494, 10.172], [2.005, 4.423, 18.317], [0.204, 8.68, 6.209], [5.052, 8.148, 11.429], [7.055, 0.523, 12.439], [2.071, 9.883, 12.775], [8.966, 8.196, 9.702], [4.457, 6.346, 7.278], [8.114, 1.281, 11.407], [5.194, 6.829, 10.509], [7.862, 9.688, 6.378], [9.864, 2.401, 6.122], [10.0, 5.246, 9.183], [4.021, 10.445, 8.318], [7.293, 3.114, 5.71], [2.915, 6.08, 5.185], [10.331, 3.769, 9.16], [3.371, 5.82, 8.341], [4.822, 3.277, 6.629], [7.117, 3.914, 8.739], [9.647, 0.21, 9.425], [1.555, 5.878, 6.075], [6.979, 4.759, 11.628], [3.652, 4.265, 8.758], [3.831, 10.454, 5.198], [1.917, 5.953, 7.656], [3.85, 1.557, 8.408], [6.113, 4.17, 6.157], [0.725, 9.629, 11.873], [6.486, 7.043, 9.518], [8.823, 8.01, 14.756], [7.143, 2.645, 16.252], [1.891, 1.73, 6.051], [5.171, 9.845, 7.337], [1.329, 1.328, 18.598], [8.015, 0.734, 6.867], [0.844, 2.901, 6.555], [8.95, 9.191, 13.698], [9.223, 9.119, 5.7], [2.683, 10.059, 7.483], [0.941, 3.118, 8.169], [10.211, 9.161, 9.288], [7.44, 8.323, 9.161], [2.395, 0.167, 5.996], [10.192, 4.524, 14.884], [0.55, 6.892, 16.149], [8.362, 2.306, 6.688], [0.912, 9.019, 10.391], [4.749, 7.971, 5.279], [0.517, 7.113, 5.817], [4.431, 6.442, 5.664], [6.686, 9.572, 9.871], [0.293, 8.938, 7.816], [10.019, 2.72, 10.335], [5.069, 9.499, 5.738], [7.071, 7.984, 16.598], [7.935, 1.775, 17.853], [7.335, 6.76, 18.309], [3.655, 9.046, 23.022], [4.772, 7.298, 23.311], [6.137, 0.295, 24.783], [4.091, 3.087, 17.19], [3.653, 5.552, 23.023], [4.77, 0.297, 23.308], [10.374, 3.782, 21.229], [4.052, 8.26, 16.765], [7.436, 9.04, 24.412], [3.655, 2.049, 23.021], [7.523, 7.651, 20.65], [8.905, 5.544, 23.023], [6.181, 2.041, 22.825], [8.58, 0.291, 24.834], [0.832, 5.63, 18.444], [0.37, 5.613, 20.531], [2.187, 9.045, 24.416], [0.88, 1.159, 16.771], [3.331, 3.799, 24.835], [5.08, 4.026, 14.892], [4.482, 3.833, 21.159], [8.58, 3.789, 24.833], [4.769, 3.8, 23.309], [8.584, 7.293, 24.84], [7.432, 2.04, 24.409], [7.208, 1.708, 20.911], [6.081, 5.617, 19.625], [9.654, 2.044, 16.725], [2.184, 2.047, 24.411], [4.087, 5.593, 20.401], [0.888, 3.798, 24.785], [8.906, 9.04, 23.022], [9.184, 8.894, 20.263], [6.386, 2.104, 19.186], [10.024, 7.292, 23.314], [10.02, 3.792, 23.31], [0.935, 9.036, 22.832], [7.435, 5.542, 24.412], [7.614, 10.195, 20.477], [5.787, 8.994, 20.572], [3.336, 7.3, 24.842], [0.486, 1.939, 20.446], [5.235, 0.442, 21.147], [3.606, 9.148, 19.838], [10.216, 0.126, 21.209], [6.183, 9.039, 22.828], [6.143, 7.293, 24.785], [8.961, 9.075, 16.463], [6.004, 8.341, 18.704], [6.138, 3.796, 24.783], [2.184, 5.548, 24.415], [8.83, 5.477, 17.059], [0.931, 2.041, 22.827], [9.062, 1.899, 19.601], [2.016, 9.429, 20.953], [6.182, 5.543, 22.827], [4.842, 7.279, 21.276], [0.932, 5.541, 22.829], [8.888, 5.634, 19.665], [10.097, 7.321, 21.278], [3.33, 0.299, 24.833], [8.904, 2.04, 23.019], [2.227, 6.478, 20.466], [0.893, 7.292, 24.79], [0.889, 0.297, 24.784], [7.71, 10.455, 17.21], [7.466, 5.481, 21.043], [7.604, 3.601, 21.325], [10.02, 0.292, 23.31], [5.553, 9.159, 16.841], [8.966, 8.179, 18.359], [5.195, 1.681, 15.457], [3.256, 5.772, 15.934], [1.33, 3.809, 16.945], [3.428, 5.254, 18.43], [10.45, 5.28, 16.43], [3.413, 1.906, 13.289], [8.712, 2.591, 14.522], [2.268, 0.852, 20.905], [7.682, 9.55, 12.724], [9.206, 10.481, 14.665], [2.694, 0.546, 15.533], [2.05, 7.85, 17.944], [5.97, 5.631, 17.084], [4.991, 0.237, 17.589], [4.561, 4.751, 16.411], [1.919, 3.546, 19.664], [0.396, 9.756, 16.808], [3.968, 1.727, 19.482], [6.846, 1.504, 13.667], [10.173, 8.771, 12.691], [2.162, 0.914, 13.872], [0.774, 8.91, 19.539], [0.767, 1.858, 14.335], [5.67, 9.816, 15.207]]}, "structure_after_r2SCAN": {"cell_angstrom": [10.5, 10.5, 30.0], "elements": "Si O O Si O O Si O O O O O O O O O O O Si Si O Si O O O O Si Si O O Si O O Si Si O Si O Si Si O O O O Si Si O O O O O O O Si Si O O O Si Si Si O O Si O O O Si O O O Si O Hf Hf O Hf O O O Hf O O Hf O O O O O O Hf Hf Hf O O O O Hf O Hf Hf O O Hf Hf O O Hf O Hf Hf O Hf O Hf O Hf O O O O O Hf O O Hf O O O Hf O O O O O O O O O O O Hf O Hf Mo O Pr O O O Mo O Pr O O O O Pr O O Mo O O Pr O O Mo O O O", "tags": "11011001011100100110111101100100010001010000011110010010001101101000101011122212211221222112121122221112122112222112111122112212112121122122111211111111111111111111111111", "positions_angstrom": [[5.388, 9.642, 10.817], [3.824, 6.595, 9.715], [6.627, 9.704, 5.302], [9.425, 1.351, 10.594], [7.791, 4.404, 12.905], [6.718, 4.893, 7.496], [4.509, 2.993, 8.209], [5.9, 2.91, 9.03], [7.6, 8.615, 7.593], [-0.008, 0.849, 11.672], [5.65, 5.614, 11.513], [5.658, 0.244, 11.935], [5.556, 5.339, 5.158], [1.045, 4.351, 5.819], [4.134, 9.934, 9.823], [8.348, 3.036, 8.159], [1.243, 9.675, 5.433], [7.533, 4.492, 10.177], [2.277, 4.216, 18.559], [0.204, 8.68, 6.209], [5.088, 8.171, 11.429], [7.134, 0.72, 12.495], [2.221, 10.521, 12.504], [9.0, 8.297, 9.72], [4.457, 6.346, 7.278], [7.939, 1.459, 11.227], [5.223, 6.854, 10.511], [7.862, 9.688, 6.378], [9.864, 2.401, 6.122], [9.881, 5.295, 8.857], [4.021, 10.445, 8.318], [7.293, 3.114, 5.71], [2.915, 6.08, 5.185], [10.248, 3.832, 9.042], [3.371, 5.82, 8.341], [4.822, 3.277, 6.629], [7.117, 3.914, 8.739], [9.597, 0.331, 9.314], [1.555, 5.878, 6.075], [7.024, 4.805, 11.658], [3.652, 4.265, 8.758], [3.831, 10.454, 5.198], [1.917, 5.953, 7.656], [3.85, 1.557, 8.408], [6.113, 4.17, 6.157], [0.824, 9.976, 11.862], [6.516, 7.077, 9.519], [9.056, 8.562, 14.933], [7.194, 2.427, 16.466], [1.891, 1.73, 6.051], [5.171, 9.845, 7.337], [1.577, 1.249, 18.79], [8.015, 0.734, 6.867], [0.844, 2.901, 6.555], [9.308, 9.718, 13.867], [9.223, 9.119, 5.7], [2.683, 10.059, 7.483], [0.941, 3.118, 8.169], [10.219, 9.293, 9.293], [7.472, 8.362, 9.179], [2.395, 0.167, 5.996], [10.408, 4.597, 15.26], [0.477, 6.975, 16.721], [8.362, 2.306, 6.688], [0.91, 9.243, 10.404], [4.749, 7.971, 5.279], [0.517, 7.113, 5.817], [4.431, 6.442, 5.664], [6.718, 9.608, 9.885], [0.293, 8.938, 7.816], [9.929, 2.859, 10.261], [5.069, 9.499, 5.738], [7.303, 7.83, 16.813], [8.113, 1.607, 18.04], [7.419, 6.617, 18.587], [3.943, 8.674, 23.298], [5.06, 6.926, 23.587], [6.426, -0.077, 25.06], [4.24, 3.023, 17.42], [3.942, 5.179, 23.299], [5.058, -0.075, 23.585], [10.692, 3.381, 21.514], [4.399, 8.231, 16.871], [7.724, 8.668, 24.688], [3.943, 1.677, 23.297], [7.755, 7.282, 20.824], [9.194, 5.172, 23.299], [6.47, 1.669, 23.101], [8.868, -0.081, 25.11], [1.117, 5.437, 18.736], [0.687, 5.24, 20.866], [2.475, 8.673, 24.692], [0.999, 1.268, 16.98], [3.619, 3.426, 25.111], [5.166, 4.04, 15.111], [4.747, 3.471, 21.404], [8.868, 3.417, 25.109], [5.058, 3.427, 23.585], [8.873, 6.92, 25.116], [7.72, 1.668, 24.686], [7.458, 1.356, 21.155], [6.338, 5.286, 19.856], [9.772, 2.189, 16.964], [2.473, 1.675, 24.687], [4.359, 5.263, 20.702], [1.177, 3.425, 25.061], [9.195, 8.668, 23.298], [9.453, 8.534, 20.578], [6.621, 1.814, 19.452], [10.312, 6.92, 23.59], [10.308, 3.42, 23.586], [1.224, 8.664, 23.108], [7.723, 5.169, 24.688], [7.884, 9.832, 20.856], [6.038, 8.674, 20.859], [3.624, 6.927, 25.118], [0.716, 1.59, 20.674], [5.447, 0.106, 21.379], [3.782, 8.728, 20.084], [10.525, -0.246, 21.464], [6.471, 8.666, 23.104], [6.431, 6.92, 25.061], [9.315, 8.809, 16.869], [6.185, 8.205, 18.939], [6.427, 3.423, 25.059], [2.472, 5.175, 24.691], [8.943, 5.248, 17.464], [1.22, 1.669, 23.103], [9.279, 1.516, 19.829], [2.198, 9.101, 21.199], [6.471, 5.17, 23.103], [5.142, 6.926, 21.548], [1.221, 5.169, 23.105], [9.282, 5.205, 20.094], [10.407, 6.995, 21.563], [3.619, -0.074, 25.11], [9.192, 1.668, 23.295], [2.528, 6.209, 20.789], [1.181, 6.92, 25.066], [1.177, -0.075, 25.061], [8.045, 10.249, 17.459], [7.738, 5.099, 21.285], [7.891, 3.23, 21.616], [10.309, -0.081, 23.586], [5.889, 9.133, 16.972], [9.125, 7.871, 18.696], [5.245, 1.645, 15.582], [3.277, 5.721, 16.313], [1.522, 3.661, 17.208], [3.666, 5.14, 18.705], [10.589, 5.244, 16.867], [3.776, 2.244, 13.381], [8.768, 2.794, 14.747], [2.509, 0.519, 21.074], [8.009, 9.91, 12.87], [9.686, 11.145, 14.513], [2.496, 1.075, 15.465], [2.639, 7.479, 18.365], [6.05, 5.578, 17.31], [5.23, 0.182, 17.75], [4.653, 4.696, 16.651], [2.231, 3.392, 19.946], [0.48, 9.881, 16.975], [4.212, 1.509, 19.743], [6.896, 1.732, 13.698], [10.526, 9.112, 12.929], [2.276, 1.498, 13.709], [1.023, 8.569, 19.729], [1.039, 2.627, 13.593], [6.027, 9.855, 15.375]]}, "notes_on_the_results": {"known_limit": "Where our DFT code holds a lanthanide's 4f shell in the core, it uses pslibrary's PAW files with an added f projector. That projector was set by agreement with VASP, so a repeat in VASP isn't wholly independent. "}, "run_times": ["melt and quench of 2 cells with the learned potential PET-MAD, 64 runs (170 atoms): 4,188 to 8,327 s each on 4 vCPUs (AMD EPYC).", "r²SCAN relaxation in our DFT code, 128 runs (170 atoms): 178 to 1,289 s each on 16 vCPUs (AMD EPYC, Intel Xeon).", "HSE06 single point in our DFT code, 4 runs (170 atoms): 519 to 1,327 s each on 16 vCPUs (AMD EPYC, Intel Xeon)."]}